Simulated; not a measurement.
{"formula": "TmTaO4", "space_group": "P2/c", "property": "effective masses", "method": {"name": "r²SCAN without spin–orbit coupling or phonons, as the bare bands' conductivity masses, averaged over each edge's carriers at 300 K", "program": "Our DFT code and BoltzTraP2 26.3.1", "known_error": "We have no test with 4f electrons in the core, and in our tests against HSE06 with spin–orbit coupling, r²SCAN's mean masses were 8% off for the electrons of 12 semiconductors and 13% off for the holes of nine, which were mostly too light."}, "notes": ["A carrier's mass is the harmonic mean over directions.", "The distance to the next band is the least at one k-point, among the states within 0.1 eV of the edge.", "Spin–orbit coupling on its heavy atoms can change the masses markedly.", "Real 4f levels, which are left out, can lie within the gap, and then take the place of a band edge.", "Coordinates of k are in the reciprocal axes of the conventional cell.", "The remaining notes are on the crystal's structure and ground state.", "Tm is calculated as trivalent, with its 4f electrons held in the core, so their moment and levels are left out. Its PAW file is pslibrary's, regenerated with an added f projector that was set by agreement with VASP.", "The gap in r²SCAN is usually too narrow, but the 4f levels that are left out, above all Pr's and Tb's, can really lie inside a wide gap, and make the real one narrower still.", "The ground state's values with spin–orbit coupling are our DFT code's without it, plus the changes that VASP finds in r²SCAN, since our DFT code can't add it with our PAW files that hold 4f electrons in the core."], "values": {"electron_mass_mₑ": 2.1, "electron_masses_by_direction_mₑ": {"at 35° from c": 1.4, "at 35° from the normal to the bc plane": 2.7, "along b": 3.1}, "electron_density_of_states_mass_mₑ": 3.4, "effective_density_of_conduction_states_at_300_K_per_cm3": 1.6e+20, "conduction_bottom_at": "near k = (0.34, 0.5, 0.35)", "distance_to_the_next_conduction_band_eV": 0.11, "hole_mass_mₑ": 2.4, "hole_masses_by_direction_mₑ": {"at 36° from c": 1.4, "along b": 3.3, "at 36° from the normal to the bc plane": 4.3}, "hole_density_of_states_mass_mₑ": 2.4, "effective_density_of_valence_states_at_300_K_per_cm3": 9.4e+19, "valence_top_at": "Γ", "distance_to_the_next_valence_band_eV": 0.1}, "structure": {"cell": {"a": 5.058, "b": 5.388, "c": 5.244, "beta": 96.21}, "sites": [["Tm", "2e", 0, 0.2339, 0.25], ["Ta", "2f", 0.5, 0.6988, 0.25], ["O", "4g", 0.2485, 0.0793, 0.5942], ["O", "4g", 0.2647, 0.437, 0.9923]], "relaxed_in": "r²SCAN", "starting_structure": "a calculated one from the Materials Project"}, "ground_state": {"method": "r²SCAN", "program": "our DFT code", "energy_above_hull_meV_per_atom": 0, "magnetic_order_without_4f_moments": "none"}, "run_times": {"this_property": ["Our DFT code, r²SCAN single point with band energies, 2 runs (12 atoms, 72 k-points): 6 s (bands at 1 k-point) and 10 s (bands at 111 k-points) on 4 vCPUs (AMD EPYC).", "Our DFT code, r²SCAN single point with band energies, 4 runs (12 atoms, 72 k-points): from 6 s (bands at 291 k-points) to 9 s (bands at 263 k-points) on 16 vCPUs (AMD EPYC), summing to 30 s.", "BoltzTraP2, band interpolation and Boltzmann transport (12 atoms, 7 bands, 625 irreducible k-points): 9 s on 4 vCPUs (Intel Xeon).", "Together these used 9.7 vCPU-minutes."]}}